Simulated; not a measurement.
{"formula": "BaScSe3", "space_group": "C2/m", "property": "electric field gradients and quadrupole couplings", "method": {"name": "r²SCAN+rVV10", "program": "dft", "known_error": "In our tests on 74 crystals, 83 quadrupole couplings of various elements lay typically 10% from the measured ones, and within 25% four times in five, though small ones can be far off."}, "notes": ["The gradients are for atoms at rest. Vzz is the tensor's principal value of largest size. A coupling is the size of eQVzz/h, for the isotope's tabulated quadrupole moment Q (Stone, IAEA, INDC(NDS)-0833, 2021). A site's number counts its element's sites in the structure's order.", "The remaining notes are on the crystal's structure and ground state.", "The gap in r²SCAN+rVV10 is typically 20 to 30% too narrow, by our tests."], "caution": "Some of these results are doubtful; see the notes after them.", "structure": {"cell": {"a": 13.872, "b": 5.635, "c": 7.784, "beta": 106.68}, "sites": [["Ba", "4i", 0.1118, 0, 0.349], ["Sc", "4i", 0.3442, 0, 0.0993], ["Se", "4i", 0.1518, 0, 0.9272], ["Se", "4i", 0.3489, 0, 0.4263], ["Se", "4i", 0.453, 0, 0.842]], "relaxed_in": "r²SCAN+rVV10", "starting_structure": "a calculated one from the Alexandria database"}, "values": {"sites": {"Ba": {"Vzz_1e21_V_per_m2": 11.4, "asymmetry": 0.85, "isotope": "137Ba", "quadrupole_coupling_size_MHz": 64.9, "highest_NQR_line_MHz": 36.1}, "Sc": {"Vzz_1e21_V_per_m2": 2.79, "asymmetry": 0.46, "Vzz_axis": "along b (towards a neighbouring Se)", "isotope": "45Sc", "quadrupole_coupling_size_MHz": 14.9, "highest_NQR_line_MHz": 3.11}, "Se1": {"Vzz_1e21_V_per_m2": 6.06, "asymmetry": 0.38}, "Se2": {"Vzz_1e21_V_per_m2": 5.06, "asymmetry": 0.18}, "Se3": {"Vzz_1e21_V_per_m2": 52.5, "asymmetry": 0.37}}}, "ground_state": {"method": "r²SCAN+rVV10", "program": "dft", "energy_above_hull_meV_per_atom": 120, "magnetic_order": "none"}, "notes_on_the_results": {"notes": ["Where the asymmetry is near 1, Vzz's sign and axis say little."]}, "run_times": {"this_property": ["r²SCAN+rVV10 single point with electric field gradients (10 atoms, 135 k-points): 12 s on 16 vCPUs (AMD EPYC)."]}}